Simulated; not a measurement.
{"material": "amorphous Ta₇₁Bi₂₉ oxide", "nominal_atomic_percent": {"Bi": 9.03, "O": 68.85, "Ta": 22.12}, "how_its_cells_were_made": "The learned potential PET-MAD-S 1.6 cooled 6 melts of about 100 atoms (starting temperature 4300 to 4500 K) at 94 to 99 K/ps, with its pressure corrected to DFT's, to 45% of their starting temperature, and then to 300 K in a few ps. VASP, in r²SCAN+rVV10 without spin, then relaxed each glass's atoms and volume at 0 K. Springs kept the hot anions from pairing. So fast a quench leaves more disorder than a real glass has, and the composition may really crystallise or unmix.", "cell": "Number 2 of 6. One cell's values scatter about the glass's.", "atoms_in_the_cell": {"Bi": 9, "O": 66, "Ta": 21}, "structure": {"method": "A learned potential's quench, last relaxed in r²SCAN+rVV10 by our DFT code.", "cubic_cell_side_angstrom": 11.102, "positions_angstrom": {"Bi": [[7.93, 0.81, 7.98], [10.48, 9.8, 9.63], [2.21, 3.16, 5.9], [4.79, 9.12, 2.61], [6.47, 7.14, 5.14], [7.63, 4.25, 7.47], [0.8, 3.55, 1.97], [9.75, 6.65, 3.55], [4.87, 5.78, 10.15]], "O": [[3.94, 4.78, 4.7], [10.37, 6.62, 10.83], [0.48, 4.41, 10.89], [1.68, 7.2, 4.01], [2.72, 2.08, 4.13], [9.71, 0.78, 5.05], [1.11, 8.23, 9.75], [2.48, 2.37, 10.81], [0.6, 0.11, 3.41], [5.76, 7.03, 0.54], [9.33, 11.01, 0.22], [2.88, 8.1, 6.52], [8.4, 2.56, 6.5], [6.18, 3.8, 2.75], [4.27, 7.5, 4.04], [10.06, 6.74, 8.0], [8.67, 3.06, 3.72], [3.5, 1.79, 6.92], [5.91, 0.77, 7.21], [8.64, 8.55, 10.31], [1.47, 5.75, 6.31], [4.33, 10.74, 4.08], [0.14, 3.57, 4.04], [7.95, 6.27, 9.95], [6.95, 5.02, 4.95], [3.83, 7.41, 9.34], [7.82, 6.91, 6.74], [0.12, 10.89, 7.8], [0.42, 1.93, 6.05], [2.63, 9.44, 2.81], [6.33, 8.07, 8.53], [6.79, 2.7, 8.74], [3.79, 3.84, 8.79], [5.47, 0.58, 0.97], [5.35, 9.4, 6.24], [3.68, 9.73, 8.51], [6.75, 10.15, 3.91], [2.88, 0.85, 1.84], [1.01, 3.51, 8.15], [4.08, 9.78, 0.29], [8.44, 8.14, 4.3], [11.06, 1.73, 1.3], [8.97, 9.36, 8.01], [2.04, 10.76, 5.5], [7.11, 9.3, 1.18], [0.57, 9.69, 1.07], [7.01, 11.08, 9.86], [2.91, 5.25, 10.95], [7.7, 10.76, 6.0], [5.6, 3.61, 6.63], [10.36, 9.51, 5.41], [1.4, 5.77, 9.02], [4.81, 6.6, 6.58], [0.85, 6.3, 1.71], [9.78, 4.19, 1.55], [9.05, 10.75, 2.79], [8.41, 6.67, 1.85], [10.09, 4.44, 6.25], [7.82, 1.7, 1.37], [9.66, 4.27, 9.04], [2.45, 7.79, 0.65], [10.61, 8.37, 2.86], [4.53, 1.35, 9.66], [5.76, 1.84, 4.69], [2.14, 10.87, 10.28], [7.71, 4.27, 0.27]], "Ta": [[3.63, 0.68, 0.12], [0.1, 5.31, 7.57], [4.89, 2.29, 8.07], [7.57, 7.57, 0.46], [5.55, 3.78, 4.64], [7.88, 3.4, 1.98], [8.75, 10.07, 4.52], [1.31, 8.12, 2.34], [3.03, 6.73, 5.31], [9.45, 4.95, 10.74], [8.27, 7.69, 8.4], [5.83, 0.02, 5.31], [1.2, 6.5, 10.84], [0.27, 11.04, 6.0], [4.6, 8.34, 7.6], [2.5, 0.3, 3.68], [2.84, 9.12, 10.11], [2.08, 3.8, 9.7], [7.25, 0.01, 0.52], [9.9, 2.77, 5.15], [10.61, 11.09, 1.73]]}}, "density": {"method": "The volume that VASP's r²SCAN+rVV10 gave after the learned potential's quench.", "known_error": "It was 4% from the measured density (root mean square) in 45 oxide glasses and dense films.", "g_per_cm3": 8.18}, "thermal_conductivity": {"method": "Calculated by the harmonic theory of Allen and Feldman, in r²SCAN+rVV10 without spin, by our plane-wave PAW DFT code. That relaxed the cell's atoms again at its volume, to 0.003 eV/Å, and found its force constants by perturbation theory, at 500 eV and Γ. They were interpolated to 4×4×4 wavevectors, with the long-ranged forces of the Born charges. A mode's diffusivity sums its couplings to the others by the heat flux, and we gave that sum's delta function a Gaussian's standard deviation of 1.1 meV, which is four spacings of the lower half of the modes. The modes have Bose–Einstein statistics, and the structure is frozen at every temperature. Anharmonicity, the long free paths of sound waves, any electrons' heat and a film's interfaces are left out.", "known_error": "It usually reads low, and it failed its check on films. For about 55 bulk oxide glasses at room temperature, it gave a median 0.8 of the measured value, and 0.65 to 1.1 for eight in ten. About a quarter of those were measured as diffusivities, which we multiplied by our own heat capacities. For 19 oxide and nitride films the median was 0.8 too, but that range was 0.5 to 1.6, and it predicted the changes between one laboratory's films no better than assuming none. In–Zn and In–Ga–Zn oxides read 0.45 to 0.75, and no oxide of Hf or Zr could be checked. Other temperatures are nearly unchecked, and the cold values can be much lower still, as Si₃N₄'s was at 100 K.", "at_300_k_w_per_m_k": 0.639, "along_x_y_and_z_at_300_k_w_per_m_k": [0.691, 0.577, 0.648], "by_temperature_w_per_m_k": {"100 K": 0.334, "150 K": 0.447, "200 K": 0.531, "250 K": 0.593, "300 K": 0.639, "400 K": 0.698, "500 K": 0.731, "600 K": 0.752}}, "dielectric_response": {"method": "Perturbation theory in r²SCAN+rVV10 by our DFT code, on a shifted 2×2×2 mesh, with the ions' part from the harmonic modes at Γ. One soft mode can dominate that part in a cell.", "known_error": "These weren't themselves checked against measurements. In 356 oxide cells both constants were a median 2% above those of a method in VASP, whose static constant erred by about 25% against measured oxides. That one was 1.6 to 1.8 times too high for five of nine films with much La or Zr, and only 0.4 to 0.6 of the four highest measured constants, those of Nb₂O₅, SrTa₂O₆, LaLuO₃ and a bismuth borate.", "electronic_dielectric_constant": 4.69, "static_dielectric_constant": 26.9, "mean_born_charges_e": {"Bi": 4.4, "O": -2.57, "Ta": 6.18}}, "run_times": ["r²SCAN+rVV10 relaxation, perturbation theory with a field and Allen–Feldman sums in our DFT code (96 atoms): 540 s on 16 vCPUs (AMD EPYC)."]}